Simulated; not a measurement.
{"formula": "AcNbVO6", "space_group": "C2", "property": "Bader charges", "method": {"name": "r²SCAN+U (U = 1 eV on V), with Bader's analysis of the density", "program": "our DFT code", "known_error": "In our tests on over 100 crystals, our DFT code's and VASP's mean charges of an element differed by 0.01 e in the median, and by about 0.3 e at most, in perchlorates, where our DFT code's match a calculation with all the electrons."}, "notes": ["A Bader charge is not an oxidation state: in a salt it's usually smaller, and in an alloy it also counts how the atoms share the space.", "Our own script averages the atoms' charges, and gives any maximum of the density on a bond between two like atoms of a non-metal or metalloid to those atoms.", "The values leave out spin–orbit coupling.", "The remaining notes are on the crystal's structure and ground state.", "r²SCAN+U can choose the wrong magnetic order, or give one to a crystal that really has none.", "A U can give moments to a compound with one d electron that really has none, as it does the metal SrVO₃, and VO₂, whose ions really pair."], "caution": "The crystal's structure or ground state is in some doubt; see the notes after the results.", "values": {"mean_charges_e": {"Ac": 2.43, "Nb": 2.86, "V": 2.22, "O": -1.25}, "mean_basin_volumes_Å3": {"Ac": 22.5, "Nb": 8.9, "V": 6.8, "O": 14.6}}, "structure": {"cell": {"a": 5.139, "b": 9.146, "c": 5.349, "beta": 91.5}, "sites": [["Ac", "2a", 0, 0, 0], ["Nb", "2b", 0, 0.662, 0.5], ["V", "2b", 0, 0.3366, 0.5], ["O", "4c", 0.1173, 0.4979, 0.2927], ["O", "4c", 0.1866, 0.1913, 0.2901], ["O", "4c", 0.2001, 0.8107, 0.3]], "relaxed_in": "r²SCAN+U (U = 1 eV on V)", "starting_structure": "a calculated one from the Alexandria database"}, "ground_state": {"method": "r²SCAN+U", "program": "our DFT code", "energy_above_hull_meV_per_atom": 41, "magnetic_order": "ferromagnetic", "kind_of_order_is_decided_in_this_method": false}, "notes_on_the_results": {"notes": ["The remaining notes are on the crystal's structure and ground state.", "The magnetic order is undecided, since the lowest states are too close to rank with confidence.", "The gap depends on the order: in r²SCAN+U and on the same k-points, another state, with opposed spins and no net moment, has a gap that is 0.08 eV wider."]}, "run_times": {"this_property": ["Our DFT code, r²SCAN+U single point with Bader charges (9 atoms, 320 k-points, spin-polarised): 42 s on 16 vCPUs (Intel Xeon)."]}}